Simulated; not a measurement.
{"formula": "SrZnGaAl2", "space_group": "I4mm", "property": "orbital make-up of the electronic states", "method": {"name": "r²SCAN, with Löwdin's projections of the states", "program": "our DFT code", "known_error": "In our tests on 61 crystals, our DFT code and VASP agreed within 0.05 eV on a centre and 1 point on a share nine times in ten, but another choice of orbitals often changes a share by 10 to 60% of itself, and typically moves a centre by 0.1 eV, or by 0.3 for an early metal's d and 0.7 for a metal's p."}, "notes": ["Our DFT code projects the states on free atoms' orbitals, made orthogonal by Löwdin's method, and our own script averages over energy, so counts and shares are approximate.", "A shell's centre is the mean energy of the middle 80% of its filled states, over all its element's atoms, and its marks are the means around their 10% and 90% points. Its count includes its share of the bonds, so a formally empty shell has one too.", "In our tests against measurement (in arXiv:1505.05245 and arXiv:2007.11150), r²SCAN put the d states of Zn and Cd 1.6 to 3.2 eV too high.", "Energies are from the Fermi level, and states are counted down to −17 eV. A shell may have gaps between its marks, so its centre is a mean and needn't be a level. Weight in a distant band can pull a mark far out, and the centre too.", "Densities of states are of both spins, and are converged to about 5%, except beside narrow peaks and in dips. Those at the Fermi level are averaged over about 0.1 eV, so beside a steep edge they take in its tail.", "The rest of the states lies in shells that aren't named, such as most elements' outer s, or in no orbital, as between the atoms. Most metals' empty p shells aren't projected on, so their neighbours' counts and shares take in part of that weight.", "The empty d shell of Sr is projected on for the shares, and not for the counts.", "The d shell of Sr is wide enough to take in part of the neighbours' states, so its weight at the Fermi level can be too high."], "structure": {"cell": {"a": 4.245, "c": 11.366}, "sites": [["Sr", "2a", 0, 0, 0], ["Zn", "2a", 0, 0, 0.3854], ["Ga", "2a", 0, 0, 0.6101], ["Al", "4b", 0, 0.5, 0.2511]], "relaxed_in": "r²SCAN", "starting_structure": "a calculated one from the Open Quantum Materials Database"}, "values": {"filled_shells": {"Zn 3d": {"electrons_per_atom": 9.9, "centre_eV": -7.7, "lower_mark_eV": -7.8, "upper_mark_eV": -7.5}, "Ga 4s": {"electrons_per_atom": 1.2, "centre_eV": -6.6, "lower_mark_eV": -9.1, "upper_mark_eV": -2.6}, "Ga 4p": {"electrons_per_atom": 2.8, "centre_eV": -2.71, "lower_mark_eV": -6.1, "upper_mark_eV": -0.7}, "Al 3p": {"electrons_per_atom": 2.5, "centre_eV": -3.25, "lower_mark_eV": -7.7, "upper_mark_eV": -0.8}}, "states_at_the_fermi_level_per_eV_per_atom": 0.23, "mean_states_per_eV_per_atom_in_ranges_from_the_fermi_level": {"−1.5 to 0 eV": 0.36, "−0.3 to 0 eV": 0.23, "0 to 0.3 eV": 0.21, "0 to 1.5 eV": 0.31}, "shares_at_the_fermi_level_percent": {"Al 3p": 35, "Sr 4d": 27, "Ga 4p": 16, "Zn 3d": 1, "Ga 4s": 1, "the rest": 20}, "states_at_the_fermi_level_per_eV_per_atom_of_its_element": {"Sr 4d": 0.32, "Zn 3d": 0.01, "Ga 4s": 0.007, "Ga 4p": 0.19, "Al 3p": 0.21}}, "ground_state": {"method": "r²SCAN", "program": "our DFT code", "energy_above_hull_meV_per_atom": 0, "magnetic_order": "none"}, "notes_on_the_results": {"notes": ["Within 1.5 eV of the Fermi level the density of states, per eV and atom and averaged over about 0.1 eV, is highest (0.51) at the lower end of that range. Within 1.5 eV of the Fermi level it is lowest (0.17) at +0.30 eV."]}, "run_times": {"this_property": ["Our DFT code, r²SCAN single point with density of states, 2 runs (5 atoms, 9×9×9 k-mesh, 17×17×17 k-mesh for the density of states): 14 to 15 s each on 16 vCPUs (AMD EPYC).", "Of these, the runs added for the analysis of the shells (methods run: r²SCAN) used 4.0 vCPU-minutes.", "Of these, the runs added for the analysis of the Fermi level (methods run: r²SCAN) used 3.7 vCPU-minutes.", "A calculation may also rest on runs that weren't added for it."]}}